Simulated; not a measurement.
{"title": "Diffusion of K through ordered Ti₂CN, by Ti vacancies", "series": ["Guests in ordered Ti₂CN, on the Ti site", "K in conducting nitrides, on a metal's site"], "method": "Plane-wave PAW DFT in our DFT code, in a neutral periodic cell of the ideal crystal, of fixed size, at 0 K, with no zero-point energy or spin–orbit coupling. The learned potentials PET-MAD-S 1.6 and PET-OMat-S 1.0 proposed starting structures, and give none of the values. r²SCAN relaxed them with quicker settings: a 2×2×2 k-mesh, a smearing of 0.2 eV, coarser grids, larger cores for a host's late metals, and plane waves that fade out around 390 eV. r²SCAN's energies are single points at those structures, on a 6×6×6 mesh (interpolated from a coarser one) with that cutoff at 510 eV and a search for lower electronic and magnetic states, and are extrapolated from a smearing of 0.1 eV to none. PBEsol, RPBE and optB86b-vdW gave single points on the coarse mesh, with spin only where r²SCAN has moments and with those structures stretched to each one's own lattice, and take r²SCAN's correction for the mesh.", "search": "As the barrier was high, each potential led a search of its own. In the one that is kept, the potential found 66 forms and tried 351 paths between them. Over both, r²SCAN made 59 relaxations, screened the saddles that could matter by single points, and made 50 climbing-image elastic bands, from bent starts. No saddle's vibrations were calculated. The search allows one vacancy, within 5.4 Å of the guest, and at most one host atom on a wrong site, so it leaves out clusters of vacancies. This is diffusion through the perfect lattice, while in a real film grain boundaries are often much faster.", "definitions": "The migration barrier is the highest saddle of the lowest path found on which the guest can travel without end, over the defect's lowest form. The pair has to travel as a whole, so the vacancy must also get round the guest, or leave it and come back. A binding energy is positive where the two attract. The activation energies are the highest saddle over the lone guest on its site, with and without the cost of making the vacancy, and hold at low temperature while few guests are paired. But where a vacancy costs less than the binding energy, most guests on these sites are paired in equilibrium, so the one with equilibrium vacancies counts from the pair, and equals the migration barrier. Clusters aren't allowed for. A guest that prefers another sort of site has to pay that difference too. A removed host atom joins its own pure element (hexagonal close-packed Ti; diamond; N₂ gas), so energies for different sites aren't for one equilibrium. A relaxation volume is by how much the defect would swell the crystal at a fixed shape (which the bulk modulus also assumes), and directions are on the conventional cell's three axes.", "known_errors": "Against measurements, the main method's activation energies with equilibrium vacancies, taken at a pure element's chemical potential or midway between the two and not at these records' narrower limits, were 51% off on average (2.25 eV, and at worst 101% too high, for Mo in MoSi₂) for 10 cases in TiC, ZrC, NbC, NiAl, MoSi₂, TiSi₂, CoSi₂ and TiN, and 9 were too high. That misses our mark for the values. The other functionals erred alike. The cell's size and the search's limits explain a part. The rest, which wasn't tested, is probably that real samples are off stoichiometry, and diffuse by clusters of defects or along boundaries. So diffusion in a real film may be many decades faster. The barrier wasn't checked apart from the other terms. In tests, a final mesh 1.6 times as dense moved 9 barriers by 0.01 eV on average (0.4% of their size, and 0.03 eV at most), and 21 vacancies' formation energies by 0.03 eV on average (1.4% of their size, and 0.13 eV at most). Cells of twice the size moved 14 barriers by 0.09 eV on average (3.0% of their size, and 0.39 eV at most), and 12 vacancies' formation energies by 0.07 eV on average (2.3% of their size, and 0.29 eV at most). VASP in our DFT code's place moved 7 barriers by 0.01 eV on average (0.3% of their size, and 0.02 eV at most), and 4 vacancies' formation energies by 0.01 eV on average (0.3% of their size, and 0.02 eV at most). The search can miss a lower path or form. Of 53 routes that a test searched again, twice as hard and with other potentials, 4 ended with a saddle or a resting form over 0.1 eV lower, and 2 with one that much higher, by up to 23% of the barrier. Binding energies are less sure in proportion. The denser mesh moved 7 of them by 0.03 eV on average (9% of their size, and 0.06 eV at most), and the larger cells moved 10 by 0.04 eV (10%, and 0.14 eV at most).", "doubts": ["Some of these results are doubtful; see the notes after them."], "host": {"name": "ordered Ti₂CN", "structure": "rock salt with C and N in the γ-LiFeO₂ order, as a model of the random alloy", "space_group": "I4_1/amd (141)", "r²SCAN lattice constants, Å": [4.272, 4.272, 8.582], "r²SCAN bulk modulus, GPa": 280, "supercell": "128 sites, at least 12.08 Å from their images", "formation energy, eV per atom": {"r²SCAN": -1.54, "PBEsol": -1.47, "RPBE": -1.24, "optB86b-vdW": -1.49}, "r²SCAN mean Bader charges, e": {"Ti": 1.83, "C": -1.9, "N": -1.76}}, "values": {"migration barrier, eV": {"r²SCAN": 4.99, "PBEsol": 5.32, "RPBE": 4.77, "optB86b-vdW": 5.0}, "vacancy's formation energy, eV": {"against pure Ti": {"r²SCAN": 5.65, "PBEsol": 6.03, "RPBE": 5.2, "optB86b-vdW": 5.8}}, "activation energy with equilibrium vacancies, eV": {"against pure Ti": {"r²SCAN": 9.29, "PBEsol": 9.25, "RPBE": 8.22, "optB86b-vdW": 9.12}}, "binding energy of the lowest pair, eV": {"r²SCAN": 1.35, "PBEsol": 2.09, "RPBE": 1.76, "optB86b-vdW": 1.68}, "activation energy at a fixed concentration of vacancies, eV": {"r²SCAN": 3.64, "PBEsol": 3.23, "RPBE": 3.01, "optB86b-vdW": 3.32}, "r²SCAN binding energy of a pair 4.25 Å apart, partly with the quicker settings, eV": -0.34, "the path's highest hop that moves the guest": {"in which": "the guest moves 1.45 Å", "its top over the lowest pair, eV": {"r²SCAN": 2.09, "PBEsol": 2.58, "RPBE": 2.15, "optB86b-vdW": 2.36}}, "directions": "That barrier is for travel within the (0 0 1) plane or any equivalent. A vacancy that goes further than 5.4 Å from the guest wasn't tried, and might open more directions at that barrier.", "migration barrier in all three dimensions (an upper bound), eV": {"r²SCAN": 5.26, "PBEsol": 6.11, "RPBE": 5.5, "optB86b-vdW": 5.62}, "agreement": "r²SCAN, PBEsol, RPBE and optB86b-vdW put the migration barrier from 4.77 to 5.32 eV, a spread of 11% of r²SCAN's value."}, "rates": {"about": "Each is log₁₀ of a rate in s⁻¹, as ν exp(−E/kT) with that functional's energy. ν is 9 THz, the frequency in a sine-shaped well of the limiting hop's r²SCAN height, length and mass. That leaves out the entropy and the number of equivalent hops, which can add two or more decades, and an error of 0.1 eV is 0.75 decades at 400 °C.", "one pair's passages over the highest saddle": {"100 °C": {"r²SCAN": -54.5, "PBEsol": -58.9, "RPBE": -51.5, "optB86b-vdW": -54.6}, "400 °C": {"r²SCAN": -24.4, "PBEsol": -26.9, "RPBE": -22.8, "optB86b-vdW": -24.5}, "800 °C": {"r²SCAN": -10.5, "PBEsol": -12.0, "RPBE": -9.5, "optB86b-vdW": -10.5}}}, "the lowest form, in r²SCAN": {"form": "The guest lies off the sites, 0.81 Å from the nearest. Empty or shared sites: Ti (0.8 Å from the guest), C (1.3 Å from the guest), Ti (2.4 Å from the guest). An atom of C (2.8 Å from the guest) lies off the sites, 1.33 Å from an atom of C.", "guest's nearest atoms' distances, Å": {"C": [2.34, 2.53, 2.83], "N": [2.44, 2.44, 2.98], "Ti": [2.72, 2.72, 2.82]}, "guest's Bader charge, e": 0.61, "guest's Bader volume, Å³": 13.7, "guest's moment, μB": 0.0, "relaxation volume, Å³": 9.2, "atoms around the guest (x y z from it, Å)": "C 0.00 -2.21 -0.74; N 2.30 0.16 -0.79; N -2.30 0.16 -0.79; C 0.00 2.40 -0.79; Ti 2.37 0.14 1.34; Ti -2.37 0.14 1.34; Ti 0.00 2.49 1.32; C 0.00 -2.79 0.46; N 0.00 0.16 -2.98; Ti 2.26 -1.97 -0.81; Ti -2.26 -1.97 -0.81; Ti 2.13 2.30 -0.81; Ti -2.13 2.30 -0.81; N 2.29 -1.91 1.33; N -2.29 -1.91 1.33; N 2.12 2.29 1.33; N -2.12 2.29 1.33; Ti 0.00 -1.95 -2.90"}, "the highest saddle, in r²SCAN": {"on a hop in which": "an atom of Ti moves 2.26 Å", "guest's nearest atoms' distances, Å": {"N": [2.26, 2.41, 2.43], "C": [2.48, 2.72, 2.91], "Ti": [2.7, 2.73, 2.83]}, "guest's Bader charge, e": 0.61, "guest's Bader volume, Å³": 12.7, "guest's moment, μB": 0.0, "relaxation volume, Å³": 12.2, "atoms around the guest (x y z from it, Å)": "N 0.00 1.04 -2.01; N -2.30 0.71 0.10; N 2.32 0.70 0.11; C 0.02 0.69 2.38; Ti -2.32 -1.39 0.04; C 0.59 -2.13 -1.58; Ti 2.30 -1.45 0.11; Ti 0.02 -1.38 2.47; C 0.02 2.90 0.12; C 1.77 -1.43 -2.07; Ti -2.20 0.76 -2.05; Ti 2.24 0.80 -2.01; Ti 0.09 -0.33 -3.17; Ti -2.12 0.71 2.27; Ti 2.15 0.72 2.25; C -2.08 -1.37 -2.06; N -2.09 -1.40 2.22; N 2.13 -1.41 2.21"}, "path": {"about": "Energies here are r²SCAN's with the quicker settings, over form A, which is the lowest with the final ones. These hops can be repeated without end, and each round advances the guest by 3.02 Å along [1 1 0] on average.", "forms": {"A": {"energy, eV": 0.0, "form": "The guest lies off the sites, 0.81 Å from the nearest. Empty or shared sites: Ti (0.8 Å from the guest), C (1.3 Å from the guest), Ti (2.4 Å from the guest). An atom of C (2.8 Å from the guest) lies off the sites, 1.33 Å from an atom of C."}, "B": {"energy, eV": 0.92, "form": "The guest lies off the sites, 0.74 Å from the nearest. Empty or shared sites: Ti (0.7 Å from the guest), C (1.4 Å from the guest), Ti (2.4 Å from the guest). An atom of C (2.7 Å from the guest) lies off the sites, 1.39 Å from an atom of N."}, "C": {"energy, eV": 4.18, "form": "The guest is on a site of Ti, 0.61 Å from its centre. Empty or shared sites: C (1.5 Å from the guest), Ti (2.6 Å from the guest), Ti (4.3 Å from the guest). An atom of C (2.8 Å from the guest) lies off the sites, 1.5 Å from an atom of N. An atom of Ti (2.8 Å from the guest) lies off the sites, 1.85 Å from an atom of N."}, "D": {"energy, eV": 3.79, "form": "The guest is on a site of Ti, 0.5 Å from its centre. Empty or shared sites: C (1.6 Å from the guest), Ti (4.3 Å from the guest). An atom of C (2.6 Å from the guest) lies off the sites, 1.43 Å from an atom of C."}, "E": {"energy, eV": 1.99, "form": "The guest is on a site of Ti, 0.08 Å from its centre. Empty site: Ti (4.3 Å from the guest)."}, "F": {"energy, eV": 1.42, "form": "The guest is on a site of Ti, 0.25 Å from its centre. Empty site: Ti (2.8 Å from the guest)."}, "G": {"energy, eV": 1.76, "form": "The guest lies off the sites, 0.82 Å from the nearest. Empty or shared sites: Ti (0.8 Å from the guest), C (1.4 Å from the guest), Ti (2.3 Å from the guest). An atom of C (2.7 Å from the guest) lies off the sites, 1.45 Å from an atom of C."}, "H": {"energy, eV": 1.53, "form": "The guest is on a site of Ti, 0.61 Å from its centre. Empty or shared sites: C (1.5 Å from the guest), Ti (3.7 Å from the guest). An atom of C (2.9 Å from the guest) lies off the sites, 1.34 Å from an atom of C."}, "I": {"energy, eV": 1.88, "form": "The guest lies off the sites, 0.93 Å from the nearest. Empty or shared sites: Ti (0.9 Å from the guest), C (1.3 Å from the guest), Ti (2.2 Å from the guest). An atom of C (2.7 Å from the guest) lies off the sites, 1.43 Å from an atom of C."}, "J": {"energy, eV": 1.59, "form": "The guest is on a site of Ti, 0.18 Å from its centre. Empty site: Ti (2.9 Å from the guest)."}, "K": {"energy, eV": 1.97, "form": "The guest lies off the sites, 0.84 Å from the nearest. Empty or shared sites: Ti (0.8 Å from the guest), C (1.4 Å from the guest), Ti (2.3 Å from the guest). An atom of C (2.5 Å from the guest) lies off the sites, 1.43 Å from an atom of C."}}, "hops": [{"from": "B", "to": "C", "in which": "an atom of Ti moves 2.26 Å", "top, eV": 4.99}, {"from": "C", "to": "D", "in which": "an atom of C moves 0.52 Å", "top, eV": 4.33}, {"from": "D", "to": "E", "in which": "an atom of C moves 1.55 Å", "top, eV": 4.7}, {"from": "E", "to": "D", "in which": "an atom of C moves 1.55 Å", "top, eV": 4.7}, {"from": "D", "to": "C", "in which": "an atom of C moves 0.52 Å", "top, eV": 4.33}, {"from": "C", "to": "B", "in which": "an atom of Ti moves 2.26 Å", "top, eV": 4.99}, {"from": "B", "to": "F", "in which": "an atom of C moves 2.0 Å", "top, eV": 3.55}, {"from": "F", "to": "G", "in which": "an atom of C moves 1.09 Å", "top, eV": 2.35}, {"from": "G", "to": "H", "in which": "an atom of Ti moves 3.12 Å", "top, eV": 4.34}, {"from": "H", "to": "I", "in which": "an atom of Ti moves 3.13 Å", "top, eV": 4.82}, {"from": "I", "to": "J", "in which": "an atom of C moves 1.38 Å", "top, eV": 3.02}, {"from": "J", "to": "K", "in which": "an atom of C moves 1.46 Å", "top, eV": 3.19}, {"from": "K", "to": "I", "in which": "the guest moves 1.45 Å", "top, eV": 2.1}, {"from": "I", "to": "H", "in which": "an atom of Ti moves 3.13 Å", "top, eV": 4.82}, {"from": "H", "to": "G", "in which": "an atom of Ti moves 3.12 Å", "top, eV": 4.34}, {"from": "G", "to": "F", "in which": "an atom of C moves 1.09 Å", "top, eV": 2.35}, {"from": "F", "to": "B", "in which": "an atom of C moves 2.0 Å", "top, eV": 3.55}]}, "notes_on_the_results": {"doubts": ["In r²SCAN the guest and a vacancy on the Ti sites still repel by 0.34 eV when 4.25 Å apart. If that comes from the cell's size, that site's solution, binding and activation energies are off by up to as much.", "The host's atoms are arranged otherwise in the lowest pair than round the lone vacancy. The other methods take r²SCAN's choice for each, which may itself make their binding energies differ."]}, "run_times": ["r²SCAN relaxation of the perfect supercell, in our DFT code (128 atoms): 63 s on 16 vCPUs (AMD EPYC).", "r²SCAN single points at the full cutoff, on the fine mesh with a search for lower electronic states, and on the coarse mesh, in our DFT code, 2 runs (127 to 128 atoms): 909 to 1,407 s each on 16 vCPUs (AMD EPYC).", "single points in PBEsol, RPBE, optB86b-vdW, in our DFT code, 2 runs (127 to 128 atoms): 143 to 156 s each on 8 vCPUs (AMD EPYC).", "relaxations of a reference crystal or molecule in each functional, in our DFT code, 10 runs (2 to 8 atoms): 5 to 119 s each on 8 vCPUs (AMD EPYC).", "a search for forms and paths with the learned potential PET-OMat-S 1.0, which only proposes structures (127 atoms): 670 s on 8 vCPUs (Intel Xeon).", "a stretch of the search for the lowest path, which is many r²SCAN relaxations and elastic bands, in our DFT code, 2 runs (127 atoms): 502 to 677 s each on one H100.", "a search for forms and paths with the learned potential PET-MAD-S 1.6, which only proposes structures (127 atoms): 4,476 s on 8 vCPUs (AMD EPYC).", "r²SCAN single points at the full cutoff, on the fine mesh with a search for lower electronic states, and on the coarse mesh, in our DFT code, 9 runs (127 to 128 atoms): 37 to 72 s each on one H100.", "single points in PBEsol, RPBE, optB86b-vdW, in our DFT code, 2 runs (127 to 128 atoms): 11 to 65 s each on one H100.", "a search for single sites' forms with the learned potential PET-OMat-S 1.0, which only proposes structures, 2 runs (127 to 128 atoms): 61 to 212 s each on 4 vCPUs (AMD EPYC, Intel Xeon).", "r²SCAN relaxations of one site, in our DFT code, 2 runs (127 to 128 atoms): 95 to 420 s each on 8 vCPUs (AMD EPYC, AMD EPYC 9755)."]}